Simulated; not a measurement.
{"formula": "LaSiP3", "space_group": "P2_1/c", "property": "surface energy and band edges", "of": {"face": "(1 0 2)", "termination": "0.5 P (out of SiP), with La at 1.75 Å, P at 1.92 Å, SiP0.5 (out of SiP) at 2.13 Å and P at 2.27 Å beneath it as cut"}, "method": {"name": "r²SCAN on a slab", "program": "dft", "known_error": "In our r²SCAN tests on ten faces, ionisation energies were 0.8 eV too low on average and up to 1.7 (MgO and ZnO), and seven faces' affinities 0.4 eV off on average and up to 1.2; the surface energy is untested."}, "notes": ["The band edges are the crystal's own, and leave out the face's states in the gap.", "The cut isn't flat, but goes round some atoms.", "The cut breaks 11.5 La–P (3.01 to 3.69 Å) and 3.8 Si–P (2.23 to 2.31 Å) bonds per nm², for the two new faces together.", "The slab is bare and stoichiometric. A learned potential (PET-OMat) chose its cut and starting positions, from which r²SCAN relaxed it, with its middle held. A reconstruction may have been missed."], "caution": "Some of these results are doubtful; see the notes after them.", "structure": {"cell": {"a": 4.359, "b": 12.88, "c": 7.904, "beta": 93.62}, "sites": [["La", "4e", 0.1724, 0.1876, 0.0402], ["Si", "4e", 0.4724, 0.5542, 0.82], ["P", "4e", 0.1601, 0.058, 0.4555], ["P", "4e", 0.3213, 0.7099, 0.7429], ["P", "4e", 0.3321, 0.526, 0.3986]], "relaxed_in": "r²SCAN", "starting_structure": "a calculated one from the Open Quantum Materials Database", "slab": {"atoms": 120, "thickness_A": 17.0, "surface_cell": {"a": 12.13, "b": 12.88, "gamma": 90.0}}}, "values": {"surface_energy_J_per_m2": 0.8, "ionisation_energy_eV": 4.43, "electron_affinity_eV": 3.46, "gap_at_face_eV": 0.69, "filled_surface_states_above_valence_top_eV": 0.28, "tensile_surface_stress_averaged_over_directions_N_per_m": 1.2, "outer_atoms_move_out_from_slab_middle_A": {"P": -0.44}}, "ground_state": {"method": "r²SCAN", "program": "dft", "energy_above_hull_meV_per_atom": 5, "magnetic_order": "none"}, "notes_on_the_results": {"notes": ["Relaxing forms new P–P bonds of 2.26 Å.", "It moves P atoms by up to 1.2 Å, so the values are of a face that has rearranged, and may no longer end as it was cut.", "A calculation of the band edges in HSE06 failed.", "Another cut of this face gives 0.82 J/m².", "The remaining notes are on the crystal's structure and ground state.", "The crystal lies 5 meV per atom above another structure of this formula, one from the Materials Project in space group Pna2_1.", "At its size, the gap in r²SCAN is typically 20 to 40% too narrow, by our tests, and can be under half the real one."]}, "run_times": {"this_property": ["The learned potential PET-OMat, first guess at the structure, which DFT may not use (20 atoms): 10 s on 4 vCPUs (AMD EPYC).", "The learned potential PET-OMat, screening and relaxations of candidate slabs, 3 runs (at most 128 atoms): from 39 s (1 face) to 20 min (14 faces) on 16 vCPUs, summing to 22 min.", "r²SCAN relaxation in a fixed cell, 9 runs (cell with vacuum): from 25 s (20 atoms, 18 k-points, 6 steps) to 3.1 min (120 atoms, 4 k-points, 8 steps) on 16 vCPUs (AMD EPYC), summing to 14 min.", "r²SCAN single point, 15 runs: from 10 s (20 atoms, 84 k-points) to 3.5 min (120 atoms, 9 k-points, cell with vacuum) on 16 vCPUs (AMD EPYC), summing to 13 min.", "r²SCAN single point (20 atoms, 12 k-points, cell with vacuum): 36 s on 4 vCPUs (AMD EPYC).", "HSE06 single point with band energies (20 atoms, 54 k-points, bands at 5 k-points): 36 s on 32 vCPUs (AMD EPYC).", "r²SCAN single point with band energies, 2 runs (20 atoms, bands at 1 k-point): 25 s (48 k-points) and 26 s (54 k-points) on 4 vCPUs (AMD EPYC).", "r²SCAN single point with band energies, 3 runs (cell with vacuum): from 80 s (40 atoms, 28 k-points, bands at 35 k-points) to 5.8 min (120 atoms, 9 k-points, bands at 12 k-points) on 16 vCPUs (AMD EPYC), summing to 9.1 min.", "HSE06 single point (80 atoms, 4 k-points, cell with vacuum): 3.5 h on 32 vCPUs (AMD EPYC).", "HSE06 single point, 2 runs (cell with vacuum): 7.7 min (20 atoms, 12 k-points) and 73 min (40 atoms, 8 k-points) on 16 vCPUs (AMD EPYC).", "HSE06 single point, unfinished (80 atoms, 4 k-points, cell with vacuum): 5.0 h on 32 vCPUs (AMD EPYC).", "Together these used 308 vCPU-hours.", "These runs were for 4 cuts of its faces together."]}}